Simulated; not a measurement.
{"formula": "AcScGeO5", "space_group": "C2/c", "property": "band gap", "method": {"name": "HSE06, without phonons or spin–orbit coupling, but for the values that name the coupling", "program": "dft", "known_error": "In our tests on crystals other than halides to which it gave 4 to 6 eV, HSE06 missed 14 measured band gaps by 0.4 eV on average, nearly always too narrow, and 28 edges of absorption by as much, either way."}, "notes": ["The change that spin–orbit coupling makes to the gap is from HSE06 made self-consistent with it."], "structure": {"cell": {"a": 6.94, "b": 9.473, "c": 7.313, "beta": 110.94}, "sites": [["Sc", "4a", 0, 0, 0], ["Ac", "4e", 0, 0.3306, 0.25], ["Ge", "4e", 0, 0.6823, 0.25], ["O", "4e", 0, 0.0804, 0.25], ["O", "8f", 0.1075, 0.2105, 0.6139], ["O", "8f", 0.1758, 0.43, 0.9235]], "relaxed_in": "r²SCAN", "starting_structure": "a calculated one from the Alexandria database"}, "values": {"band_gap_eV": 5.34, "gap_type": "direct", "valence_top_at": "Γ", "conduction_bottom_at": "Γ", "least_direct_gap_eV": 5.34, "band_gap_with_spin_orbit_eV": 5.33, "least_direct_gap_with_spin_orbit_eV": 5.33}, "ground_state": {"method": "r²SCAN", "program": "dft", "energy_above_hull_meV_per_atom": 14, "band_gap_eV": 4.25, "band_gap_with_spin_orbit_eV": 4.25, "magnetic_order": "none"}, "run_times": {"this_property": ["HSE06 single point with band energies (16 atoms, 24 k-points, bands at 3 k-points): 16 s on 16 vCPUs (Intel Xeon).", "HSE06 single point (16 atoms, 18 k-points): 14 s on 16 vCPUs (Intel Xeon).", "HSE06+SOC single point (16 atoms, 18 k-points): 1.7 min on 32 vCPUs (AMD EPYC).", "Together these used 61 vCPU-minutes."]}}